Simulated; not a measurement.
{"formula": "Y4InC2Bi", "space_group": "P-6m2", "property": "orbital make-up of the electronic states", "method": {"name": "r²SCAN, with Löwdin's projections of the states", "program": "our DFT code", "known_error": "In our tests on 61 crystals, our DFT code and VASP agreed within 0.05 eV on a centre and 1 point on a share nine times in ten, but another choice of orbitals often changes a share by 10 to 60% of itself, and typically moves a centre by 0.1 eV, or by 0.3 for an early metal's d and 0.7 for a metal's p."}, "notes": ["Our DFT code projects the states on free atoms' orbitals, made orthogonal by Löwdin's method, and our own script averages over energy, so counts and shares are approximate.", "A shell's centre is the mean energy of the middle 80% of its filled states, over all its element's atoms, and its marks are the means around their 10% and 90% points. Its count includes its share of the bonds, so a formally empty shell has one too.", "Energies are from the Fermi level, and states are counted down to −17 eV. A shell may have gaps between its marks, so its centre is a mean and needn't be a level. Weight in a distant band can pull a mark far out, and the centre too.", "Densities of states are of both spins, and are converged to about 5%, except beside narrow peaks and in dips. Those at the Fermi level are averaged over about 0.1 eV, so beside a steep edge they take in its tail.", "The rest of the states lies in shells that aren't named, such as most elements' outer s, or in no orbital, as between the atoms. Most metals' empty p shells aren't projected on, so their neighbours' counts and shares take in part of that weight.", "The d shell of Y is wide enough to take in part of the neighbours' states, so its weight in the filled states and at the Fermi level can be too high.", "These states are calculated without spin–orbit coupling, which would split Bi 6p and In 5p."], "values": {"filled_shells": {"Y 4d": {"electrons_per_atom": 1.9, "centre_eV": null, "lower_mark_eV": null, "upper_mark_eV": -0.6}, "In 5s": {"electrons_per_atom": 1.3, "centre_eV": -4.85, "lower_mark_eV": -6.7, "upper_mark_eV": -2.3}, "In 5p": {"electrons_per_atom": 2.2, "centre_eV": -1.34, "lower_mark_eV": null, "upper_mark_eV": -0.3}, "C 2p": {"electrons_per_atom": 3.4, "centre_eV": -1.75, "lower_mark_eV": -2.8, "upper_mark_eV": -1.2}, "Bi 6s": {"electrons_per_atom": 1.7, "centre_eV": -11.0, "lower_mark_eV": -12.1, "upper_mark_eV": -8.4}, "Bi 6p": {"electrons_per_atom": 3.5, "centre_eV": -2.61, "lower_mark_eV": -4.2, "upper_mark_eV": -0.9}}, "states_at_the_fermi_level_per_eV_per_atom": 0.25, "mean_states_per_eV_per_atom_in_ranges_from_the_fermi_level": {"−1.5 to 0 eV": 0.68, "−0.3 to 0 eV": 0.3, "0 to 0.3 eV": 0.37, "0 to 1.5 eV": 0.42}, "shares_at_the_fermi_level_percent": {"Y 4d": 59, "Bi 6p": 17, "In 5p": 16, "In 5s": 2, "C 2p": 2, "Bi 6s": 1, "the rest": 4}, "states_at_the_fermi_level_per_eV_per_atom_of_its_element": {"Y 4d": 0.29, "In 5s": 0.045, "In 5p": 0.32, "C 2p": 0.018, "Bi 6s": 0.012, "Bi 6p": 0.34}}, "structure": {"cell": {"a": 3.657, "c": 15.813}, "sites": [["Y", "2g", 0, 0, 0.3357], ["Y", "2h", "1/3", "2/3", 0.1665], ["In", "1a", 0, 0, 0], ["C", "2i", "2/3", "1/3", 0.2551], ["Bi", "1d", "1/3", "2/3", 0.5]], "relaxed_in": "r²SCAN", "starting_structure": "a calculated one from the Open Quantum Materials Database"}, "ground_state": {"method": "r²SCAN", "program": "our DFT code", "energy_above_hull_meV_per_atom": 96, "magnetic_order": "none"}, "notes_on_the_results": {"notes": ["Part of Y 4d lies far down, among the s bands, which pull its lower mark down to −8.0 eV, and can pull its centre too, which comes out at −2.36 eV, so neither is given as a value.", "Part of In 5p lies far down, among the s bands, which pull its lower mark down to −4.9 eV, so that isn't given as a value.", "Within 1.5 eV of the Fermi level the density of states, per eV and atom and averaged over about 0.1 eV, is highest (2.03) at −1.35 eV. It stays above half of that from −1.73 to −1.23 eV, which reaches beyond those 1.5 eV. Within 1.5 eV of the Fermi level it is lowest (0.23) at −0.10 eV."]}, "run_times": {"this_property": ["Our DFT code, r²SCAN single point with density of states (8 atoms, 363 k-points, 2,205-point k-mesh for the density of states): 19 s on 16 vCPUs (AMD EPYC)."]}}